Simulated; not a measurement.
{"property": "core-level binding energies and their shifts (XPS)", "surface": "bare W(110)", "species": "SiH2I2 (diiodosilane), adsorbed whole. Its Si is bonded to 4 W of the surface; 2 of its H are each bonded to 1 W of the surface; 2 of its I are each bonded to 1 W of the surface.", "structure_from": "r²SCAN+rVV10 in our DFT code relaxed it, after a search with a learned potential. It's the lowest structure found in which the adsorbate stays whole, but the search also met a lower product of a reaction. In that functional it lies at -3.78 eV from the clean slab and the free adsorbate.", "series": ["Core levels after adsorption of the disubstituted silanes, SiH2X2, on bare W(110), changing the group X", "Core levels after adsorption of SiH2I2 on the close-packed faces of bare metals, changing the metal", "Core levels after adsorption of SiH2I2 on the metals, nitrides and oxides that meet in selective deposition, changing the surface"], "slab": "The slab was cut from the bulk crystal, with 4 atomic layers. The lowest 2 are held at the bulk's places. Here its cell has 64 W, Si, 2 H and 2 I in all, on 1.13 nm², which makes 0.88 of the added species per nm².", "definition": "A binding energy is the energy that takes one electron out of that atom's core shell, with the other electrons relaxed and the nuclei held, as in the main line of an X-ray photoelectron spectrum (XPS). It counts from the Fermi level. For a shift from a gas, the clean face's work function is added. A shift is this line less the other, so that a positive one is a higher binding energy. Its initial-state part is the change in the depth of the shell's Kohn–Sham level without a hole, and its final-state part is the rest, which is negative where the hole is better screened. Satellites, multiplets and vibrations are left out.", "method": "Plane-wave PAW DFT in VASP 6.6.1, in r²SCAN, RPBE and PBEsol, all on that one structure, with a cutoff of 450 eV, real-space projectors, Gaussian smearing of 0.15 eV, a Γ-centred 3×3 mesh, and the Coulomb kernel cut off across the vacuum. The PAW files are W_sv_GW, Si_GW, H and I. Each energy is the difference of two self-consistent total energies, with and without the hole (ΔSCF). The hole is spherical and has no spin, and the rest of the core is frozen. The runs have no spin. The electron goes to the Fermi level. Our own classical correction, for a charge and its mirror image with the calculated dipole, takes out the repulsion of the hole's periodic images. Charges are Bader's, from critic2, and count the hole's own. They're only a rough guide to a shift, since a hole makes its atom's basin swell, and the border between two atoms of one element moves easily. So a species' gain of Bader electrons overstates what the hole draws from the slab, most of all where its atom is bonded to the surface. A bond here is a distance within about 0.4 Å of the sum of two covalent radii.", "scale": "The calculation gives only differences, so each functional is made to match one measured line of each element, which no shift depends on: Si 2p3/2 at 107.1 eV in SiH4 gas (our estimate from the 107.3 eV that Ozaki et al., 2016 give for Si 2p, which we take for the doublet's centre); I 3d5/2 at 627.56 eV in HI gas (as given by Beach, 1985); W 4f7/2 at 31.4 eV from the Fermi level in tungsten (as given by the X-Ray Data Booklet).", "known_errors": "Our lab check was on faces of metals, clean and with atoms or small molecules. r²SCAN missed 19 measured shifts of the substrate's own top atoms by 0.07 eV on average, or 20% of their mean size (RPBE by 0.06 eV and PBEsol by 0.06 eV), and by 0.1 at most, and had the right sign in 15 of the 15 of 0.2 eV or more. It missed 34 binding energies by 0.20 eV on average, or 0.05% (RPBE by 0.26 eV and PBEsol by 0.27 eV), and by 0.7 at most. In a change of those from one species or surface to another it missed by 0.29 eV, or 23% of the changes' mean size. That met our own marks. It had no case like this one, with such a species on this sort of substrate, so these values' errors may be larger. On the molecules by which we chose the PAW files, r²SCAN's shifts differed on average from those of all-electron PySCF, whose whole core relaxes, by 0.18 eV for Si (7%; 6 molecules; 0.11 eV in the final-state part alone), 0.05 eV for I (1%; 3 molecules; 0.32 eV in the final-state part alone) and 0.07 eV for W (1%; 4 molecules; 0.03 eV in the final-state part alone). In tests on Al, Cu or Ru, a line moved by 0.02 eV on average and 0.07 at most with the holes twice as far apart, at the same coverage (6 holes, in PBEsol); by 0.01 eV on average and 0.02 at most with a finer k-mesh (6 holes, in PBEsol); by 0.04 eV on average and 0.14 at most with a cutoff of 600 eV and exact projectors (6 holes, in r²SCAN). At the top of a tall species the holes' distance moved one by 0.11 eV. No thicker slab of a metal was tested. No shift of a surface species from a free molecule was checked against measurements, and such a one also has the error of the face's vacuum level. The lines are for this coverage, and include the field of the species in the other cells. In three PBEsol tests outside metals, a quarter of the coverage moved a line by 0.14 to 0.37 eV, or 14 to 27% of the species' change to the vacuum level. A line also depends on its structure: bonds 0.02 Å shorter moved one molecule's Hf 4f by 0.22 eV.", "substrate": {"about": "Its own lines are of a hole in a supercell of 64 atoms of the bulk crystal, at the slab's calculated lattice. The scales' crystals have lattices of their own, so even a pure metal's line can differ a little from the one that sets its scale.", "binding_energy_eV": {"W 4f7/2": {"r²SCAN": 31.39, "RPBE": 31.39, "PBEsol": 31.39}}, "clean_face's_work_function_eV": {"r²SCAN": 4.92, "RPBE": 4.68, "PBEsol": 4.92}, "work_function_with_the_species_in_r²SCAN_eV": 4.56}, "lines": [{"line": "Si 2p3/2", "atom": "Si1", "which_is": "Si in SiH2I2, bonded to 2 H and 2 I, and to 4 W of the surface", "atoms_like_it_with_itself": 1, "bond_lengths_ang": {"H": [1.69, 1.69], "I": [2.62, 2.62], "surface W": [2.47, 2.47, 2.87, 2.88]}, "height_over_the_clean_face's_outermost_heavy_atom_ang": 1.8, "binding_energy_eV": {"r²SCAN": 100.32, "RPBE": 100.3, "PBEsol": 100.36}, "shifts": [{"from": "free SiH2I2's Si bonded to 2 H and 2 I", "eV": {"r²SCAN": -2.78, "RPBE": -2.86, "PBEsol": -2.69}, "initial-state_part_in_r²SCAN_eV": 0.46, "final-state_part_in_r²SCAN_eV": -3.24}], "in_r²SCAN": {"bader_charge_without_and_with_the_hole_e": [1.1, -0.04], "species'_gain_of_bader_electrons_with_the_hole": 1.25, "correction_for_the_hole's_images_already_included_eV": 0.0}}, {"line": "I 3d5/2", "atom": "I2", "which_is": "I in SiH2I2, bonded to Si, and to W of the surface", "atoms_like_it_with_itself": 2, "bond_lengths_ang": {"Si": [2.62], "surface W": [2.98]}, "height_over_the_clean_face's_outermost_heavy_atom_ang": 3.1, "binding_energy_eV": {"r²SCAN": 619.62, "RPBE": 619.67, "PBEsol": 619.64}, "shifts": [{"from": "free SiH2I2's I bonded to Si", "eV": {"r²SCAN": -2.1, "RPBE": -2.24, "PBEsol": -2.09}, "initial-state_part_in_r²SCAN_eV": 0.82, "final-state_part_in_r²SCAN_eV": -2.92}], "in_r²SCAN": {"bader_charge_without_and_with_the_hole_e": [-0.42, -0.01], "species'_gain_of_bader_electrons_with_the_hole": 0.76, "correction_for_the_hole's_images_already_included_eV": -0.01}}, {"line": "W 4f7/2", "atom": "W3", "which_is": "surface W bonded to 10 W, and to Si and I of the species", "atoms_like_it_with_itself": 2, "bond_lengths_ang": {"W": "2.72 to 3.21", "species Si": [2.88], "species I": [2.98]}, "height_over_the_clean_face's_outermost_heavy_atom_ang": 0.1, "binding_energy_eV": {"r²SCAN": 31.25, "RPBE": 31.25, "PBEsol": 31.26}, "shifts": [{"from": "the substrate's own line", "eV": {"r²SCAN": -0.15, "RPBE": -0.14, "PBEsol": -0.13}, "initial-state_part_in_r²SCAN_eV": 0.03, "final-state_part_in_r²SCAN_eV": -0.18}], "in_r²SCAN": {"bader_charge_without_and_with_the_hole_e": [0.16, -0.45], "correction_for_the_hole's_images_already_included_eV": 0.0}}, {"line": "W 4f7/2", "atom": "W4", "which_is": "surface W bonded to H and 10 W, and to Si of the species", "atoms_like_it_with_itself": 2, "bond_lengths_ang": {"H": [1.85], "W": "2.68 to 3.27", "species Si": [2.47]}, "height_over_the_clean_face's_outermost_heavy_atom_ang": 0.0, "binding_energy_eV": {"r²SCAN": 31.05, "RPBE": 31.07, "PBEsol": 31.06}, "shifts": [{"from": "the substrate's own line", "eV": {"r²SCAN": -0.34, "RPBE": -0.32, "PBEsol": -0.33}, "initial-state_part_in_r²SCAN_eV": -0.26, "final-state_part_in_r²SCAN_eV": -0.08}], "in_r²SCAN": {"bader_charge_without_and_with_the_hole_e": [0.12, -0.52], "correction_for_the_hole's_images_already_included_eV": 0.0}}], "agreement_of_the_functionals": {"shifts_whose_sign_they_agree_on": 4, "shifts_whose_sign_they_disagree_on": 0, "their_mean_span": "0.09 eV, or 7% of the shifts' mean size"}, "clean_face's_top_atoms'_binding_energies_in_r²SCAN_eV": ["W bonded to 10 W, 0.0 Å deep: 31.16", "W bonded to 14 W, 2.2 Å deep: 31.40"], "structure": {"about": "In Å, with z along the outward normal. The atoms with lines are numbered, and the rest of the species and the slab's nearest atoms follow.", "cell_ang": [[10.951, 0.0, 0.0], [-3.65, 10.325, 0.0], [0.0, 0.0, 20.0]], "atoms": ["Si1 0.00 0.00 0.00", "I2 -1.89 1.34 1.22", "W3 1.85 -1.31 -1.76", "W4 0.94 1.33 -1.85", "H -0.98 -1.38 0.00", "H 0.98 1.38 0.00", "I 1.89 -1.34 1.22", "W -0.94 -1.33 -1.85", "W 1.84 2.60 -4.04", "W 0.00 0.00 -4.03", "W 2.74 -3.88 -1.85", "W 4.57 -1.29 -1.85", "W 0.00 3.90 -1.86", "W 3.68 1.30 -1.86", "W 0.91 -2.58 -4.01", "W 2.73 0.01 -4.01", "W -1.85 1.31 -1.76", "W -0.91 2.58 -4.01", "W 2.74 3.88 -1.86", "W 3.64 -2.57 -4.00", "W 0.00 -3.90 -1.86", "W 7.27 -1.30 -1.86", "W 8.21 -3.88 -1.86"]}, "run_times": ["the ground state of a slab in VASP, in PBEsol and then RPBE and then r²SCAN (69 atoms): 7,265 s on 16 vCPUs (AMD EPYC).", "a core hole of a slab in VASP, in PBEsol and then RPBE and then r²SCAN, 4 runs (69 atoms): 3,296 to 7,238 s each on 16 vCPUs (AMD EPYC)."]}